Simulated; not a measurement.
{"property": "binding energies and charge levels of a defect pair", "host": "α-Al₂O₃", "formula": "Al2O3", "space_group": "R-3c", "defect": "N on a site of O next to Zr on a site of Al", "symbol": "N_O–Zr_Al", "method": "The defects' values and the gaps are calculated by DFT, and not measured. The main ones are the hybrid HSE06's, with PBE0's and r²SCAN's beside them where those were obtained. The program is the DFT code, a plane-wave PAW code, at 420 eV, with one mean-value k-point in each supercell. In every functional the cell is held at r²SCAN's lattice, and the host's sites and the distances between them are r²SCAN's. At each charge r²SCAN relaxed many starts in the small cell (sites, bonds made or broken, spins and random moves), and the best of those in the main cell. HSE06 then relaxed the best few at the charges that might be stable, with further starts where a carrier might settle on one atom. PBE0, whose gap is wider, relaxed HSE06's lowest states again. Charged cells have Kumagai and Oba's correction (Phys. Rev. B 89, 195205), by our own code, with the static permittivity. Band edges are the perfect crystal's in the same functional, a hybrid's from a coarse mesh plus r²SCAN's change to a fine one, and they aren't shifted to the measured gap. As a check of the size, r²SCAN's lowest structures were relaxed again in the large cell. There is no spin–orbit coupling, dispersion term or vibrational energy. Each run's spin is collinear and fixed. Open shells with no net spin were tried only on dangling bonds in a covalent crystal, or where some moments had turned over by themselves. Holes on separate anions were mostly tried only with parallel spins, so their net spin is undecided.", "known_error": "Against 60 measured levels of pairs, most of them in Si and none a deep one in an oxide, this method's HSE06 missed by 0.09 eV on average and by at most 0.42, so close levels or spins may be in the wrong order, and 14 of the 60 came out metastable or at or beyond a band's edge. Against 18 measured binding energies HSE06 missed by 0.21 eV on average and by at most 0.74, nearly always binding too strongly. Other functionals' values weren't checked against measurements. Levels in wide-gap oxides and nitrides are probably less sure, since they move with the share of exact exchange. The large cell moved about 95% of r²SCAN's levels and bindings by 0.09 eV or less, though it tends to move a layered host's further. Searching 61 defects again, with three times the random moves, found a lower state in HSE06 for 5 of them, by 0.2 to 0.5 eV, and at 7 of 183 stable charges.", "definitions": "The two parts are nearest neighbours of their kinds of site, and an interstitial lies beside its partner or on an atom beside it. A binding energy is the separate parts' energy less the pair's, so it's positive where they attract. At a fixed charge the parts share it in the cheapest way that their counted states allow, which may leave a hole (h⁺) or an electron (e⁻) to the crystal. At a given Fermi level each has its own stable charge, and electrons come and go at that level. A neutral defect is the lowest of its neutral state and its charged ones with their carriers given to the crystal, at the band's edge or self-trapped. Each charge has the lowest sites, shape and spin that were found for it, so a level may join states on unlike sites. Levels are thermodynamic. Stable charges, structures and unlabelled values are HSE06's. A level at or just beyond an edge is of a localised state, and may lie inside the real gap, above all where HSE06's is too narrow. Another functional's values are for the same charges, from its own valence band, and may lie outside its own gap. They're left out where no such state was obtained in it, or its lowest isn't counted. A state isn't counted if a carrier has over 30% of its weight spread on the far half of the atoms, so shallow, hydrogen-like levels are missing, and such a donor or acceptor shows as charged across the gap. Nor is one in which the host breaks down at an extreme charge, by joining its anions with more holes than the parts bring or by further atoms leaving their sites, though most that have a milder charge's shape do count, as do most pairs with v_O at +2. Such states weren't searched in full. A state's energy is its cell's less the perfect cell's, with its electrons exchanged at the valence band's top and no reservoir for its atoms. Its nearest atoms are in Å from its middle. An atom's moment is the spin in its share of the cell, which can be a neighbour's dangling bond's. A small v is a vacancy.", "notes_with_values_in_HSE06_unless_they_name_another_method": ["Some of these results are doubtful; see the notes after them."], "band_gap_eV": {"HSE06": 8.11, "PBE0": 8.86, "r2SCAN": 7.14}, "binding_energies": {"at_fixed_charge": [{"reaction": "N_O(+3) + Zr_Al(+1) → N_O–Zr_Al(+4)", "doubt": "Undecided, since in HSE06 it would move by +0.3 eV with the rearranged states that aren't counted.", "binding_eV": {"HSE06": -0.41, "PBE0": -0.42}}, {"reaction": "N_O(+1) + Zr_Al(+1) → N_O–Zr_Al(+2)", "binding_eV": {"HSE06": -0.05, "PBE0": -0.05, "r2SCAN": -0.28, "r2SCAN_in_the_large_cell": -0.28}}, {"reaction": "N_O(0) + Zr_Al(+1) → N_O–Zr_Al(+1)", "binding_eV": {"HSE06": 0.12, "PBE0": 0.12, "r2SCAN": 0.14, "r2SCAN_in_the_large_cell": 0.15}}, {"reaction": "N_O(-1) + Zr_Al(+1) → N_O–Zr_Al(0)", "binding_eV": {"HSE06": 0.94, "PBE0": 0.93, "r2SCAN": 0.98, "r2SCAN_in_the_large_cell": 0.98}}, {"reaction": "N_O(-1) + Zr_Al(0) → N_O–Zr_Al(-1)", "binding_eV": {"HSE06": 0.17, "PBE0": 0.16, "r2SCAN": 0.18, "r2SCAN_in_the_large_cell": 0.19}}, {"reaction": "N_O(-1) + Zr_Al(-1) → N_O–Zr_Al(-2)", "binding_eV": {"HSE06": -0.55, "PBE0": -0.55, "r2SCAN": -0.56, "r2SCAN_in_the_large_cell": -0.53}}], "by_fermi_level_in_HSE06": [{"fermi_level": "the valence band's top", "reaction": "N_O(+4) + Zr_Al(+1) + e⁻ → N_O–Zr_Al(+4)", "doubt": "Undecided, since in HSE06 it would move by +1.9 eV with the rearranged states that aren't counted.", "binding_eV": {"HSE06": -0.59}}, {"fermi_level": "mid-gap", "reaction": "N_O(-1) + Zr_Al(+1) → N_O–Zr_Al(0)", "binding_eV": {"HSE06": 0.94}}, {"fermi_level": "the conduction band's bottom", "reaction": "N_O(-1) + Zr_Al(-1) → N_O–Zr_Al(-2)", "binding_eV": {"HSE06": -0.55}}], "between_neutral_defects_in_HSE06": {"binding_eV": {"HSE06": 4.14}, "with_their_carriers_in_the_crystal": []}, "further_apart_in_r2SCAN": {"charge": 0, "about": "Some pairings beyond nearest neighbours, on the nearest pair's kinds of site, each relaxed once at its spin, with no search. A negative energy means that it's bound more strongly.", "pairings": [{"sites_apart_Å": 3.22, "energy_above_the_nearest_pair_eV": {"r2SCAN": 0.27}}, {"sites_apart_Å": 3.43, "energy_above_the_nearest_pair_eV": {"r2SCAN": 0.29}}, {"sites_apart_Å": 3.56, "energy_above_the_nearest_pair_eV": {"r2SCAN": 0.57}}, {"sites_apart_Å": 3.86, "energy_above_the_nearest_pair_eV": {"r2SCAN": 0.59}}, {"sites_apart_Å": 4.16, "energy_above_the_nearest_pair_eV": {"r2SCAN": 0.63}}, {"sites_apart_Å": 4.33, "energy_above_the_nearest_pair_eV": {"r2SCAN": 0.61}}]}}, "stable_charges_in_HSE06": [4, 2, 1, 0, -1, -2], "charge_transition_levels": [{"transition": "(+4/+2)", "above_valence_band_eV": {"HSE06": 0.86, "PBE0": 1.24}, "below_conduction_band_in_HSE06_eV": 7.25}, {"transition": "(+2/+1)", "above_valence_band_eV": {"HSE06": 1.1, "PBE0": 1.48, "r2SCAN": 0.11, "r2SCAN_in_the_large_cell": 0.1}, "below_conduction_band_in_HSE06_eV": 7.01}, {"transition": "(+1/0)", "above_valence_band_eV": {"HSE06": 2.12, "PBE0": 2.51, "r2SCAN": 1.4, "r2SCAN_in_the_large_cell": 1.4}, "below_conduction_band_in_HSE06_eV": 5.99}, {"transition": "(0/-1)", "above_valence_band_eV": {"HSE06": 6.91, "PBE0": 7.29, "r2SCAN": 6.21, "r2SCAN_in_the_large_cell": 6.2}, "below_conduction_band_in_HSE06_eV": 1.2}, {"transition": "(-1/-2)", "above_valence_band_eV": {"HSE06": 8.09, "PBE0": 8.48, "r2SCAN": 7.3, "r2SCAN_in_the_large_cell": 7.29}, "below_conduction_band_in_HSE06_eV": 0.02}], "levels_of_metastable_charges_between": [{"transition": "(+4/+3)", "above_valence_band_eV": {"HSE06": 1.27}, "below_conduction_band_in_HSE06_eV": 6.83}, {"transition": "(+3/+2)", "above_valence_band_eV": {"HSE06": 0.44, "r2SCAN": -0.29}, "below_conduction_band_in_HSE06_eV": 7.67}], "parts_alone": {"N_O": {"stable_charges_in_HSE06": [4, 3, 2, 1, 0, -1], "charge_transition_levels": [{"transition": "(+4/+3)", "above_valence_band_eV": {"HSE06": 0.18, "PBE0": 0.57, "r2SCAN": -0.63, "r2SCAN_in_the_large_cell": -0.61}, "below_conduction_band_in_HSE06_eV": 7.92}, {"transition": "(+3/+2)", "above_valence_band_eV": {"HSE06": 0.97, "PBE0": 1.35, "r2SCAN": -0.07, "r2SCAN_in_the_large_cell": -0.07}, "below_conduction_band_in_HSE06_eV": 7.14}, {"transition": "(+2/+1)", "above_valence_band_eV": {"HSE06": 1.11, "PBE0": 1.5, "r2SCAN": 0.1, "r2SCAN_in_the_large_cell": 0.1}, "below_conduction_band_in_HSE06_eV": 7.0}, {"transition": "(+1/0)", "above_valence_band_eV": {"HSE06": 1.27, "PBE0": 1.65, "r2SCAN": 0.53, "r2SCAN_in_the_large_cell": 0.54}, "below_conduction_band_in_HSE06_eV": 6.84}, {"transition": "(0/-1)", "above_valence_band_eV": {"HSE06": 2.94, "PBE0": 3.32, "r2SCAN": 2.23, "r2SCAN_in_the_large_cell": 2.23}, "below_conduction_band_in_HSE06_eV": 5.17}]}, "Zr_Al": {"stable_charges_in_HSE06": [1, 0, -1], "charge_transition_levels": [{"transition": "(+1/0)", "above_valence_band_eV": {"HSE06": 6.14, "PBE0": 6.52, "r2SCAN": 5.41, "r2SCAN_in_the_large_cell": 5.41}, "below_conduction_band_in_HSE06_eV": 1.97}, {"transition": "(0/-1)", "above_valence_band_eV": {"HSE06": 7.37, "PBE0": 7.77, "r2SCAN": 6.57, "r2SCAN_in_the_large_cell": 6.56}, "below_conduction_band_in_HSE06_eV": 0.73}]}}, "states": [{"method": "HSE06", "charge": 6, "stable_for_fermi_levels_eV": null, "net_spin_μB": 0, "structure": "One Zr lies between the sites, with 7 O at 1.92 to 2.74 Å. One N lies between the sites, with 3 O at 1.37 to 1.41 Å and 1 Al at 2.23 Å. A 6-fold site of Al is empty, 1.12 Å from the Zr and 3.16 Å from the N. A 4-fold site of O is empty, 2.85 Å from the Zr and 2.53 Å from the N. The two empty sites are 1.97 Å apart. Those two atoms are 4.12 Å apart. Of the host's other atoms, these have drawn apart: Al–O from 1.86 to 2.84 Å, Al–O from 1.97 to 2.72 Å and Al–O from 1.97 to 2.66 Å.", "energy_eV": {"HSE06": -3466.692}, "of_which_Kumagai_Oba_correction_eV": 6.605}, {"method": "HSE06", "charge": 5, "stable_for_fermi_levels_eV": null, "net_spin_μB": 1, "structure": "One N lies between the sites, with 2 O at 1.34 to 1.36 Å and 1 Al at 2.27 Å. One Zr lies 0.35 Å from a 6-fold site of Al, with 5 O at 1.90 to 2.18 Å. A 4-fold site of O is empty, 1.34 Å from the N and 2.28 Å from the Zr. Those two atoms are 3.52 Å apart. Of the host's other atoms, these have drawn apart: O–Al from 1.97 to 2.77 Å. Its largest moments, in μB, are 0.61 on N, 0.13 on O and 0.12 on O.", "energy_eV": {"HSE06": -3466.836}, "of_which_Kumagai_Oba_correction_eV": 4.813}, {"method": "HSE06", "charge": 4, "stable_for_fermi_levels_eV": [0.0, 0.86], "net_spin_μB": 0, "structure": "One Zr lies between the sites, with 8 O at 1.95 to 2.61 Å and 1 N at 2.31 Å. One N lies between the sites, with 2 O at 1.45 to 1.46 Å, 1 Al at 1.91 Å and 1 Zr at 2.31 Å. A 4-fold site of O is empty, 2.75 Å from the Zr and 1.39 Å from the N. A 6-fold site of Al is empty, 1.00 Å from the Zr and 1.31 Å from the N. The two empty sites are 1.97 Å apart. Those two atoms are 2.31 Å apart.", "energy_eV": {"HSE06": -3467.695}, "of_which_Kumagai_Oba_correction_eV": 3.122, "nearest_atoms": ["Zr 0.18 0.35 1.41", "N 0.17 0.26 -0.90", "O 1.61 0.42 -0.77", "O -0.48 1.56 -0.81", "Al 0.19 0.28 -2.81", "O 1.10 2.06 1.27", "O 1.19 -1.30 1.22", "O -1.77 0.24 1.24", "Al 0.29 -2.65 -1.90", "Al -2.48 -1.08 0.04", "O -0.64 1.62 3.21", "O -0.53 -1.02 3.20", "O 1.71 0.39 3.21"], "next_state_found": {"method": "HSE06", "higher_by_eV": {"HSE06": 0.45}, "net_spin_μB": 0, "structure": "One N lies between the sites, with 2 O at 1.45 to 1.46 Å, 2 Al at 1.96 to 2.03 Å and 1 Zr at 2.64 Å. One Zr lies on a 6-fold site of Al, with 5 O at 1.96 to 2.15 Å and 1 N at 2.64 Å. A 4-fold site of O is empty, 1.36 Å from the N and 1.65 Å from the Zr. Those two atoms are 2.64 Å apart. Of the host's other atoms, these have drawn apart: O–Al from 1.97 to 2.63 Å and O–Al from 1.97 to 2.62 Å."}}, {"method": "HSE06", "charge": 3, "stable_for_fermi_levels_eV": null, "net_spin_μB": 1, "structure": "One N lies 0.62 Å from a 4-fold site of O, with 1 O at 1.42 Å, 3 Al at 1.99 to 2.17 Å and 1 Zr at 2.60 Å. One Zr lies on a 6-fold site of Al, with 5 O at 1.91 to 2.18 Å and 1 N at 2.60 Å. Those two atoms are 2.60 Å apart. Of the host's other atoms, these have drawn apart: Al–O from 1.97 to 2.90 Å. Its largest moments, in μB, are 0.70 on N.", "energy_eV": {"HSE06": -3466.421}, "of_which_Kumagai_Oba_correction_eV": 1.908}, {"method": "HSE06", "charge": 2, "stable_for_fermi_levels_eV": [0.86, 1.1], "net_spin_μB": 0, "structure": "One N lies 0.44 Å from a 4-fold site of O, with 1 O at 1.56 Å, 3 Al at 1.96 to 2.02 Å and 1 Zr at 2.30 Å. One Zr lies on a 6-fold site of Al, with 5 O at 1.96 to 2.19 Å and 1 N at 2.30 Å. Those two atoms are 2.30 Å apart. Of the host's other atoms, these have drawn apart: Al–O from 1.97 to 2.89 Å.", "energy_eV": {"HSE06": -3465.981}, "of_which_Kumagai_Oba_correction_eV": 0.942, "nearest_atoms": ["N -0.27 -0.69 0.87", "Zr 0.27 0.69 -0.87", "O 0.66 -0.75 2.13", "O 1.08 -0.91 -1.67", "Al 0.27 -2.19 -0.28", "O 1.21 2.25 -1.65", "O -1.58 0.83 -1.60", "Al 0.07 0.97 1.93", "Al -2.20 -0.67 1.49", "O 1.77 0.84 0.58", "O -0.57 2.07 0.60"], "next_state_found": {"method": "HSE06", "higher_by_eV": {"HSE06": 0.11}, "net_spin_μB": 0, "structure": "One N lies 0.59 Å from a 4-fold site of O, with 1 O at 1.51 Å, 2 Al at 1.93 to 1.97 Å and 1 Zr at 2.05 Å. One Zr lies on a 6-fold site of Al, with 5 O at 1.98 to 2.16 Å and 1 N at 2.05 Å. Those two atoms are 2.05 Å apart. Of the host's other atoms, these have drawn apart: Al–O from 1.97 to 2.78 Å."}}, {"method": "HSE06", "charge": 1, "stable_for_fermi_levels_eV": [1.1, 2.12], "net_spin_μB": 1, "structure": "One N lies on a 4-fold site of O, with 3 Al at 1.91 to 2.05 Å and 1 Zr at 2.18 Å. One Zr lies on a 6-fold site of Al, with 5 O at 1.97 to 2.17 Å and 1 N at 2.18 Å. Those two atoms are 2.18 Å apart. Its largest moments, in μB, are 0.81 on N.", "energy_eV": {"HSE06": -3464.881}, "of_which_Kumagai_Oba_correction_eV": 0.32, "nearest_atoms": ["N -0.38 -0.68 0.76", "Zr 0.38 0.68 -0.76", "Al -2.10 -0.71 1.59", "Al 0.35 -2.20 -0.16", "O 1.18 -0.96 -1.54", "O 1.35 2.23 -1.50", "O -1.47 0.78 -1.48", "Al 0.30 0.74 2.08", "O 1.87 0.76 0.74", "O -0.45 2.00 0.74"], "next_state_found": {"method": "HSE06", "higher_by_eV": {"HSE06": 0.26}, "net_spin_μB": 1, "structure": "One N lies on a 4-fold site of O, with 3 Al at 1.88 to 2.03 Å, 1 Zr at 2.01 Å and 1 O at 2.40 Å. One Zr lies on a 6-fold site of Al, with 5 O at 1.98 to 2.14 Å and 1 N at 2.01 Å. Those two atoms are 2.01 Å apart. Its largest moments, in μB, are 0.76 on N."}}, {"method": "HSE06", "charge": 0, "stable_for_fermi_levels_eV": [2.12, 6.91], "net_spin_μB": 0, "structure": "One Zr lies on a 6-fold site of Al, with 1 N at 1.91 Å and 5 O at 2.00 to 2.23 Å. One N lies on a 4-fold site of O, with 3 Al at 1.84 to 1.94 Å and 1 Zr at 1.91 Å. Those two atoms are 1.91 Å apart.", "energy_eV": {"HSE06": -3462.762}, "of_which_Kumagai_Oba_correction_eV": 0, "nearest_atoms": ["Zr -0.89 0.07 -0.34", "N 0.89 -0.07 0.34", "Al 1.50 1.46 1.18", "Al 1.48 -1.30 1.65", "Al 1.50 -1.32 -0.99", "O -1.76 1.72 0.36", "O -1.94 -1.49 0.36", "O -0.23 1.40 -1.91", "O -0.17 -1.23 -1.91", "O -2.45 0.01 -1.92", "O 2.99 -1.37 0.31", "O 0.72 -2.62 0.33", "O 2.21 0.18 2.55"], "next_state_found": {"method": "HSE06", "higher_by_eV": {"HSE06": 0.03}, "net_spin_μB": 0, "structure": "One N lies on a 4-fold site of O, with 3 Al at 1.85 to 1.94 Å and 1 Zr at 2.01 Å. One Zr lies on a 6-fold site of Al, with 5 O at 1.98 to 2.17 Å and 1 N at 2.01 Å. Those two atoms are 2.01 Å apart."}}, {"method": "HSE06", "charge": -1, "stable_for_fermi_levels_eV": [6.91, 8.09], "net_spin_μB": 1, "structure": "One N lies on a 4-fold site of O, with 3 Al at 1.83 to 1.92 Å and 1 Zr at 2.06 Å. One Zr lies on a 6-fold site of Al, with 1 N at 2.06 Å and 5 O at 2.07 to 2.22 Å. Those two atoms are 2.06 Å apart. Its largest moments, in μB, are 0.68 on Zr.", "energy_eV": {"HSE06": -3455.854}, "of_which_Kumagai_Oba_correction_eV": 0.034, "nearest_atoms": ["N -0.39 0.61 0.73", "Zr 0.39 -0.61 -0.73", "Al 0.38 2.08 1.49", "Al -2.02 0.74 -0.13", "Al 0.37 -0.61 2.00", "O 1.22 -2.33 -1.53", "O 1.47 0.97 -1.57", "O -1.52 -0.52 -1.58", "O 1.99 -0.60 0.76", "O -0.36 -2.07 0.77"], "next_state_found": {"method": "HSE06", "higher_by_eV": {"HSE06": 0.04}, "net_spin_μB": 1, "structure": "One N lies on a 4-fold site of O, with 3 Al at 1.81 to 1.91 Å and 1 Zr at 1.94 Å. One Zr lies on a 6-fold site of Al, with 1 N at 1.94 Å and 5 O at 2.09 to 2.24 Å. Those two atoms are 1.94 Å apart. Its largest moments, in μB, are 0.68 on Zr."}}, {"method": "HSE06", "charge": -2, "stable_for_fermi_levels_eV": [8.09, 8.11], "net_spin_μB": 0, "structure": "One N lies on a 4-fold site of O, with 3 Al at 1.83 to 1.89 Å and 1 Zr at 1.98 Å. One Zr lies on a 6-fold site of Al, with 1 N at 1.98 Å, 5 O at 2.07 to 2.27 Å and 1 Al at 2.62 Å. Those two atoms are 1.98 Å apart. Of the host's other atoms, these have drawn apart: O–Al from 1.97 to 2.84 Å, Al–O from 1.97 to 2.84 Å and Al–O from 1.97 to 2.84 Å.", "energy_eV": {"HSE06": -3447.765}, "of_which_Kumagai_Oba_correction_eV": 0.335, "nearest_atoms": ["N -0.41 0.85 0.29", "Zr 0.41 -0.85 -0.29", "Al -2.01 0.56 1.15", "Al 0.38 1.96 1.59", "Al 0.41 1.92 -1.03", "O -0.68 -2.51 0.28", "O 2.40 -0.95 0.28", "O -1.13 -0.92 -1.94", "O 1.24 -2.17 -1.94", "O 1.20 0.49 -1.94", "O -0.29 3.30 0.29", "O -1.24 1.81 2.53", "O 1.94 1.93 0.30", "Al 0.43 -0.86 2.33"], "next_state_found": {"method": "HSE06", "higher_by_eV": {"HSE06": 0.09}, "net_spin_μB": 0, "structure": "One Al lies between the sites, with 3 O at 1.79 to 1.80 Å. One N lies on a 4-fold site of O, with 3 Al at 1.82 to 1.91 Å and 1 Zr at 2.12 Å. One Zr lies on a 6-fold site of Al, with 5 O at 2.08 to 2.22 Å, 1 N at 2.12 Å and 1 Al at 2.67 Å. A 6-fold site of Al is empty, 1.01 Å from the Al, 5.42 Å from the N and 3.68 Å from the Zr."}}, {"method": "HSE06", "charge": -3, "stable_for_fermi_levels_eV": null, "net_spin_μB": 1, "structure": "One N lies on a 4-fold site of O, with 3 Al at 1.79 to 1.89 Å and 1 Zr at 2.10 Å. One Zr lies 0.39 Å from a 6-fold site of Al, with 5 O at 2.09 to 2.30 Å, 1 N at 2.10 Å and 2 Al at 2.55 to 2.69 Å. Those two atoms are 2.10 Å apart. Of the host's other atoms, these have drawn apart: Al–O from 1.97 to 2.65 Å and Al–O from 1.97 to 2.60 Å. Its largest moments, in μB, are 0.48 on Zr.", "energy_eV": {"HSE06": -3438.488}, "of_which_Kumagai_Oba_correction_eV": 1.129}], "search": {"charges_tried": [-4, -3, -2, -1, 0, 1, 2, 3, 4, 5, 6], "r2SCAN_relaxations_in_the_small_cell": 682, "r2SCAN_relaxations_in_the_main_cell": 84, "HSE06_relaxations": 43}, "host_crystal": {"lattice": "relaxed in r²SCAN", "primitive_cell_Å": ["-4.7587 0.0000 0.0000", "2.3794 -4.1212 0.0000", "-2.3794 1.3737 4.3315"], "atoms_Å": ["Al -4.7587 0.0000 1.9243", "Al 0.0000 -2.7474 2.4072", "Al -2.3794 -1.3737 0.2415", "Al -2.3794 -1.3737 4.0901", "O -3.3008 0.0000 3.2487", "O -1.4579 -2.7474 1.0829", "O -3.1083 -2.8586 3.2487", "O -1.6504 0.1112 1.0829", "O -0.7289 -1.2626 3.2487", "O -4.0298 -1.4849 1.0829"], "static_permittivity_in_r2SCAN_xx_yy_zz": [9.3, 9.3, 11.3], "supercells": {"small": {"atoms": 80, "nearest_image_Å": 9.5}, "main": {"atoms": 190, "nearest_image_Å": 12.7, "matrix": [[-2, -3, -1], [0, 2, -1], [3, 0, -1]], "k_point": [0.23, -0.23, -0.25]}, "large": {"atoms": 380, "nearest_image_Å": 16.1}}}, "notes_on_the_results": {"notes_with_values_in_HSE06_unless_they_name_another_method": ["N_O–Zr_Al(+4) has a charge correction of 3.1 eV, so its energy is less sure.", "N_O–Zr_Al(+4) has a state in which atoms of the host have joined or left their sites, which isn't counted, whether the host or a guest holds the further holes. It would lie under the less positive charges for a Fermi level below 1.01 eV. The state that is given lies 0.30 eV above it.", "N_O–Zr_Al(+5) has a state in which atoms of the host have joined or left their sites, which isn't counted, whether the host or a guest holds the further holes. It would lie under the less positive charges for a Fermi level below 1.15 eV.", "N_O–Zr_Al(+6) has a state in which atoms of the host have joined or left their sites, which isn't counted, whether the host or a guest holds the further holes. It would lie under the less positive charges for a Fermi level below 0.97 eV.", "N_O(+4) has a charge correction of 2.7 eV, so its energy is less sure.", "N_O(+1) has another spin within 0.1 eV, so its spin is undecided.", "N_O(+5) has a state in which atoms of the host have joined or left their sites, which isn't counted, whether the host or a guest holds the further holes. It would lie under the less positive charges for a Fermi level below 0.24 eV.", "Zr_Al(-3) has a state in which atoms of the host have left their sites to take the further electrons, which isn't counted. It would lie under the more positive charges for a Fermi level above 8.06 eV.", "Zr_Al(-2) has a state in which atoms of the host have left their sites to take the further electrons, which isn't counted. It would lie under the more positive charges for a Fermi level above 8.03 eV."]}, "run_times": ["search of many r²SCAN relaxations, four at a time, in the small cell, 14 runs (80 atoms): 432 to 1,441 s each on 16 vCPUs (AMD EPYC).", "r²SCAN relaxation, in the main cell, 91 runs: 32 to 292 s each on 8 vCPUs (AMD EPYC, Intel Xeon).", "HSE06 band edges, in the primitive cell (10 atoms): 9 s on 32 vCPUs (AMD EPYC).", "r²SCAN band edges, in the primitive cell, 2 runs (10 atoms): 8 to 29 s each on 32 vCPUs (AMD EPYC).", "HSE06 relaxation, in the main cell, 44 runs: 5 to 19 s each on one H100.", "r²SCAN relaxation, in the large cell: 32 s on 32 vCPUs (AMD EPYC).", "r²SCAN relaxation, in the large cell, 6 runs: 5 to 8 s each on one H100.", "PBE0 relaxation, in the main cell, 7 runs: 5 to 10 s each on one H100.", "PBE0 band edges, in the primitive cell (10 atoms): 10 s on 32 vCPUs (AMD EPYC)."]}